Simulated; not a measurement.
{"series": "the vacancy at site 113 in a stack of amorphous HfO₂ on amorphous InGa₃Zn₂O₈, and in stacks made from the same glass, by the channel's share of In among In and Ga", "what_changes": "the channel's share of In among In and Ga, and with it the glass's own bonds and built-in field, as it rearranged when its cations were replaced. So a change between members is partly an accident of this small cell, and needn't have the sign of the mean over a film", "about": "These values are gathered from the members' own records, and the series may have further members that aren't given here. A pair of members is compared in the methods that have both. The methods disagree on it if two put it in opposite orders, each by more than any stated margin, and it's otherwise too close to tell if one is within that margin. Signs are counted likewise. A percentage is null where the mean size is within the margin. Agreement between methods doesn't show that they're right.", "quantities": [{"quantity": "the level +2/0, in eV over the valence edge that each member names", "methods_and_checks": ["Plane-wave PAW DFT, with waves that fade out about a cutoff of 510 eV and end at 561, the one k-point (¼, ¼, ¼) and 0.01 eV of Gaussian smearing. The meta-GGA r²SCAN and the screened hybrid HSE06 each relaxed all the atoms, at a fixed lattice. Each cell is a periodic stack of 200 to 350 atoms or so, and a charge's images are corrected for in a model of layered dielectrics. Each charge has the lowest form that a search found near that site with the charge kept at the defect. Where a level lies outside the stack's gap, one of its charges is only metastable, and may lie several eV over a form that gives its carrier to the bands. A layer's band edges are calculated apart, in the same functional on a k-mesh, and lined up by the potential at its inner atoms. They are the bulk material's, and lack a thin layer's confinement, though a monolayer's are those of the lone sheet. A crystal's have r²SCAN's shift from spin–orbit coupling, which nothing else has, and a glass's lie in the tails of its bands. Against 10 measured levels of dangling bonds at Si and SiC under SiO₂, HSE06 was 0.58 eV off on average (28% of the gap). That failed our check, as it did no better between like cases than predicting no change. On Si its +1/0 levels were on average 0.31 eV too low (28%), and its 0/−1 levels 0.13 eV too high (12%). On SiC those of a C adatom over a second-layer C, which may not be the measured centre, were 2.01 eV too high (62%). Against 46 measured levels of main-group defects in bulk crystals, placed in the middle of such stacks' channels, HSE06 gave a value for 43, and was 0.13 eV off on average (7% of the gap). That missed our marks, but beat predicting no change between like cases. Against 24 measured levels of transition metals placed likewise, HSE06 was 0.18 eV off on average (13% of the gap). That passed our check. Against 9 measured levels in insulators, which are less surely assigned, HSE06 gave a value for 7, and was 0.54 eV off on average (8% of the insulator's calculated gap), mostly too low. That missed our marks, but beat predicting no change between like cases. Against 36 measured valence offsets at insulators, HSE06 was 0.73 eV off on average (36% of their size), mostly too low. That missed our marks, but beat predicting no change between like cases. HSE06's isotropic hyperfine couplings were a median of 22% from 9 measured ones. That missed our marks, but beat predicting no change between like cases. No vacancy was annealed. An ionic glass can close up around an ionised one, so charge +2 may reach lower forms, which would raise its levels. In two bulk cells of amorphous IGZO, anneals gained 0.5 to 0.9 eV, though much of that may have been the glass's own ageing."], "members": [{"member": "25%: a vacancy of O, 0.2 Å into the amorphous HfO₂ from interface 1, amorphous InGa₃Zn₂O₈ under amorphous HfO₂ (at O113, which was bonded to two Hf and one In), from the valence edge of amorphous InGa₃Zn₂O₈", "note": "In HSE06's charge +2 the stack has rebonded well beyond the defect, and an atom over 5 Å away has moved by over 1 Å. Its energy and levels include that rearrangement.", "HSE06": 3.86, "HISS": 4.52, "TASK": 3.31, "r²SCAN": 2.97}, {"member": "50%: a vacancy of O, 0.0 Å into the amorphous HfO₂ from interface 1, amorphous InGaZnO₄ under amorphous HfO₂ (at O113, which was bonded to two Hf, one In and one Zn), from the valence edge of amorphous InGaZnO₄", "note": "In HSE06 these atoms have left their sites in the clean stack, by up to 1.9 Å: in charge +2, +1 and 0, Zn57. The energies and levels of such a charge include that rearrangement. In charge +1 the atoms ended in different forms in HSE06 and r²SCAN, so part of their difference is one of structure. In HSE06's charge +2 and +1 the atoms that have moved or rebonded reach nearly or right across the cell, so that form may need its own periodic images. "}, {"member": "75%: a vacancy of O, 0.1 Å into the amorphous HfO₂ from interface 1, amorphous In₃GaZn₂O₈ under amorphous HfO₂ (at O113, which was bonded to two Hf and one Zn), from the valence edge of amorphous In₃GaZn₂O₈", "note": "A cell of twice the area moves HSE06's energy of charge +2 by +0.22 eV, so the values aren't converged to better than that.", "HSE06": 3.38, "HISS": 4.03, "TASK": 2.73}]}, {"quantity": "the formation energy of charge +2, in eV, with atoms exchanged with their elements and the Fermi level at the valence edge that each member names", "methods_and_checks": ["Plane-wave PAW DFT, with waves that fade out about a cutoff of 510 eV and end at 561, the one k-point (¼, ¼, ¼) and 0.01 eV of Gaussian smearing. The meta-GGA r²SCAN and the screened hybrid HSE06 each relaxed all the atoms, at a fixed lattice. Each cell is a periodic stack of 200 to 350 atoms or so, and a charge's images are corrected for in a model of layered dielectrics. Each charge has the lowest form that a search found near that site with the charge kept at the defect. Where a level lies outside the stack's gap, one of its charges is only metastable, and may lie several eV over a form that gives its carrier to the bands. A layer's band edges are calculated apart, in the same functional on a k-mesh, and lined up by the potential at its inner atoms. They are the bulk material's, and lack a thin layer's confinement, though a monolayer's are those of the lone sheet. A crystal's have r²SCAN's shift from spin–orbit coupling, which nothing else has, and a glass's lie in the tails of its bands. Against 10 measured levels of dangling bonds at Si and SiC under SiO₂, HSE06 was 0.58 eV off on average (28% of the gap). That failed our check, as it did no better between like cases than predicting no change. On Si its +1/0 levels were on average 0.31 eV too low (28%), and its 0/−1 levels 0.13 eV too high (12%). On SiC those of a C adatom over a second-layer C, which may not be the measured centre, were 2.01 eV too high (62%). Against 46 measured levels of main-group defects in bulk crystals, placed in the middle of such stacks' channels, HSE06 gave a value for 43, and was 0.13 eV off on average (7% of the gap). That missed our marks, but beat predicting no change between like cases. Against 24 measured levels of transition metals placed likewise, HSE06 was 0.18 eV off on average (13% of the gap). That passed our check. Against 9 measured levels in insulators, which are less surely assigned, HSE06 gave a value for 7, and was 0.54 eV off on average (8% of the insulator's calculated gap), mostly too low. That missed our marks, but beat predicting no change between like cases. Against 36 measured valence offsets at insulators, HSE06 was 0.73 eV off on average (36% of their size), mostly too low. That missed our marks, but beat predicting no change between like cases. HSE06's isotropic hyperfine couplings were a median of 22% from 9 measured ones. That missed our marks, but beat predicting no change between like cases. No vacancy was annealed. An ionic glass can close up around an ionised one, so charge +2 may reach lower forms, which would raise its levels. In two bulk cells of amorphous IGZO, anneals gained 0.5 to 0.9 eV, though much of that may have been the glass's own ageing."], "members": [{"member": "25%: a vacancy of O, 0.2 Å into the amorphous HfO₂ from interface 1, amorphous InGa₃Zn₂O₈ under amorphous HfO₂ (at O113, which was bonded to two Hf and one In), from the valence edge of amorphous InGa₃Zn₂O₈", "note": "In HSE06's charge +2 the stack has rebonded well beyond the defect, and an atom over 5 Å away has moved by over 1 Å. Its energy and levels include that rearrangement."}, {"member": "50%: a vacancy of O, 0.0 Å into the amorphous HfO₂ from interface 1, amorphous InGaZnO₄ under amorphous HfO₂ (at O113, which was bonded to two Hf, one In and one Zn), from the valence edge of amorphous InGaZnO₄", "note": "In HSE06 these atoms have left their sites in the clean stack, by up to 1.9 Å: in charge +2, +1 and 0, Zn57. The energies and levels of such a charge include that rearrangement. In charge +1 the atoms ended in different forms in HSE06 and r²SCAN, so part of their difference is one of structure. In HSE06's charge +2 and +1 the atoms that have moved or rebonded reach nearly or right across the cell, so that form may need its own periodic images. "}, {"member": "75%: a vacancy of O, 0.1 Å into the amorphous HfO₂ from interface 1, amorphous In₃GaZn₂O₈ under amorphous HfO₂ (at O113, which was bonded to two Hf and one Zn), from the valence edge of amorphous In₃GaZn₂O₈", "note": "A cell of twice the area moves HSE06's energy of charge +2 by +0.22 eV, so the values aren't converged to better than that.", "HSE06": -1.78, "r²SCAN": 0.25}]}, {"quantity": "the formation energy of charge 0, in eV, with atoms exchanged with their elements", "methods_and_checks": ["Plane-wave PAW DFT, with waves that fade out about a cutoff of 510 eV and end at 561, the one k-point (¼, ¼, ¼) and 0.01 eV of Gaussian smearing. The meta-GGA r²SCAN and the screened hybrid HSE06 each relaxed all the atoms, at a fixed lattice. Each cell is a periodic stack of 200 to 350 atoms or so, and a charge's images are corrected for in a model of layered dielectrics. Each charge has the lowest form that a search found near that site with the charge kept at the defect. Where a level lies outside the stack's gap, one of its charges is only metastable, and may lie several eV over a form that gives its carrier to the bands. A layer's band edges are calculated apart, in the same functional on a k-mesh, and lined up by the potential at its inner atoms. They are the bulk material's, and lack a thin layer's confinement, though a monolayer's are those of the lone sheet. A crystal's have r²SCAN's shift from spin–orbit coupling, which nothing else has, and a glass's lie in the tails of its bands. Against 10 measured levels of dangling bonds at Si and SiC under SiO₂, HSE06 was 0.58 eV off on average (28% of the gap). That failed our check, as it did no better between like cases than predicting no change. On Si its +1/0 levels were on average 0.31 eV too low (28%), and its 0/−1 levels 0.13 eV too high (12%). On SiC those of a C adatom over a second-layer C, which may not be the measured centre, were 2.01 eV too high (62%). Against 46 measured levels of main-group defects in bulk crystals, placed in the middle of such stacks' channels, HSE06 gave a value for 43, and was 0.13 eV off on average (7% of the gap). That missed our marks, but beat predicting no change between like cases. Against 24 measured levels of transition metals placed likewise, HSE06 was 0.18 eV off on average (13% of the gap). That passed our check. Against 9 measured levels in insulators, which are less surely assigned, HSE06 gave a value for 7, and was 0.54 eV off on average (8% of the insulator's calculated gap), mostly too low. That missed our marks, but beat predicting no change between like cases. Against 36 measured valence offsets at insulators, HSE06 was 0.73 eV off on average (36% of their size), mostly too low. That missed our marks, but beat predicting no change between like cases. HSE06's isotropic hyperfine couplings were a median of 22% from 9 measured ones. That missed our marks, but beat predicting no change between like cases. No vacancy was annealed. An ionic glass can close up around an ionised one, so charge +2 may reach lower forms, which would raise its levels. In two bulk cells of amorphous IGZO, anneals gained 0.5 to 0.9 eV, though much of that may have been the glass's own ageing."], "members": [{"member": "25%: a vacancy of O, 0.2 Å into the amorphous HfO₂ from interface 1, amorphous InGa₃Zn₂O₈ under amorphous HfO₂ (at O113, which was bonded to two Hf and one In), from the valence edge of amorphous InGa₃Zn₂O₈", "note": "In HSE06's charge +2 the stack has rebonded well beyond the defect, and an atom over 5 Å away has moved by over 1 Å. Its energy and levels include that rearrangement.", "HSE06": 4.01, "HISS": 4.37, "r²SCAN": 4.35}, {"member": "50%: a vacancy of O, 0.0 Å into the amorphous HfO₂ from interface 1, amorphous InGaZnO₄ under amorphous HfO₂ (at O113, which was bonded to two Hf, one In and one Zn), from the valence edge of amorphous InGaZnO₄", "note": "In HSE06 these atoms have left their sites in the clean stack, by up to 1.9 Å: in charge +2, +1 and 0, Zn57. The energies and levels of such a charge include that rearrangement. In charge +1 the atoms ended in different forms in HSE06 and r²SCAN, so part of their difference is one of structure. In HSE06's charge +2 and +1 the atoms that have moved or rebonded reach nearly or right across the cell, so that form may need its own periodic images. ", "HSE06": 3.25, "HISS": 3.45, "r²SCAN": 3.67}, {"member": "75%: a vacancy of O, 0.1 Å into the amorphous HfO₂ from interface 1, amorphous In₃GaZn₂O₈ under amorphous HfO₂ (at O113, which was bonded to two Hf and one Zn), from the valence edge of amorphous In₃GaZn₂O₈", "note": "A cell of twice the area moves HSE06's energy of charge +2 by +0.22 eV, so the values aren't converged to better than that.", "HSE06": 4.98, "HISS": 5.42}], "agreement": {"margin": 0.05, "all methods": {"on_each_member's_sign": {"agree": 3, "disagree": 0}, "on_each_pair's_order": {"agree": 3, "disagree": 0}}, "HISS against HSE06": {"on_each_member's_sign": {"agree": 3, "disagree": 0}, "on_each_pair's_order": {"agree": 3, "disagree": 0}, "mean_difference": 0.333, "mean_absolute_difference_as_percent_of_the_mean_size": 8.2, "mean_absolute_difference_in_changes_between_members_as_percent_of_their_mean_size": 13.9}, "r²SCAN against HSE06": {"on_each_member's_sign": {"agree": 2, "disagree": 0}, "on_each_pair's_order": {"agree": 1, "disagree": 0}, "mean_difference": 0.38, "mean_absolute_difference_as_percent_of_the_mean_size": 10.5, "mean_absolute_difference_in_changes_between_members_as_percent_of_their_mean_size": 10.5}}}]}